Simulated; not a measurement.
{"formula": "Rb2NaAlAs2", "space_group": "Ibam", "property": "band gap", "method": {"name": "HSE06, without phonons or spin–orbit coupling, but for the values that name the coupling", "program": "dft", "known_error": "In our tests on 150 semiconductors to which it gave 1 to 4 eV, HSE06 missed the measured gap by 0.3 eV on average, and was up to about 1 eV too narrow in ionic ones."}, "notes": ["HSE06's band edges were sought on its k-mesh, at points where the ground state's bands lie at or near their edges, and where its own levels pointed to a narrower gap. So a place that symmetry doesn't fix is usually taken from those bands, and is only rough.", "Coordinates of k are in the reciprocal axes of the conventional cell."], "structure": {"cell": {"a": 6.785, "b": 15.429, "c": 6.514}, "sites": [["Rb", "8j", 0.2303, 0.1751, 0], ["Na", "4a", 0, 0, 0.25], ["Al", "4b", 0.5, 0, 0.25], ["As", "8j", 0.2012, 0.4104, 0]], "relaxed_in": "r²SCAN+rVV10", "starting_structure": "a calculated one, made by putting other elements into a structure from the Materials Project or the Crystallography Open Database and relaxing it with the learned potential PET-OMat"}, "values": {"band_gap_eV": 1.83, "gap_type": "indirect", "valence_top_at": "near k = (0.38, 0.01, 0)", "conduction_bottom_at": "Γ", "least_direct_gap_eV": 2.06, "least_direct_gap_at": "Γ", "band_gap_with_spin_orbit_eV": 1.83}, "ground_state": {"method": "r²SCAN+rVV10", "program": "dft", "energy_above_hull_meV_per_atom": 0, "band_gap_eV": 1.56, "magnetic_order": "none"}, "notes_on_the_results": {"notes": ["Spin–orbit coupling doesn't change the gap in r²SCAN on this structure, and so is taken not to change HSE06's."]}, "run_times": {"this_property": ["HSE06 single point with band energies (12 atoms, 32 k-points, bands at 6 k-points): 15 s on 16 vCPUs (AMD EPYC).", "r²SCAN single point, 2 runs (12 atoms): 9 s (32 k-points) and 15 s (120 k-points) on 4 vCPUs (Intel Xeon).", "r²SCAN single point with band energies (12 atoms, 32 k-points, bands at 61 k-points): 23 s on 16 vCPUs (Intel Xeon).", "r²SCAN single point with band energies, 2 runs (12 atoms, 32 k-points): 12 s (bands at 11 k-points) and 14 s (bands at 15 k-points) on 4 vCPUs (Intel Xeon).", "r²SCAN+SOC single point with band energies (12 atoms, 32 k-points, with a search for the band edges over many further k-points): 25 s on 16 vCPUs (Intel Xeon).", "Together these used 20 vCPU-minutes.", "Of these, the runs added for a study of the band edges with spin–orbit coupling (methods run: r²SCAN, r²SCAN+SOC) used 16 vCPU-minutes.", "A calculation may also rest on runs that weren't added for it."]}}